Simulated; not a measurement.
{"formula": "HgCdS2", "space_group": "Pna2_1", "property": "vacancy", "of": {"defect": "Cd vacancy", "charge": 0}, "method": {"name": "r²SCAN+rVV10 supercell, relaxed in a fixed cell", "program": "dft", "known_error": "In 25 pure metals the vacancy's energy was 0.3 eV from the measured one on average and up to 1.1 eV off, and five vacancies other than O's in compounds with a gap were 0.2 to 1.1 eV too low; no alloy or metallic compound was checked, and of magnetic compounds only two oxides, whose O vacancies were 0.3 and 0.9 eV too high."}, "notes": ["It is in a supercell of 64 atoms that repeats every 12.9 Å.", "In the compound the chemical potential of Cd is at most its element's, and wherever it is lower, the vacancy costs less by as much.", "Only the neutral defect was calculated, though in a crystal with a gap a charged one may cost less.", "The values leave out spin–orbit coupling.", "The remaining notes are on the crystal's structure and ground state.", "Without spin–orbit coupling, a narrow gap in r²SCAN+rVV10 of a compound of Sb, Te, Hg or Tl can be too wide as well as too narrow."], "caution": "Some of these results are doubtful; see the notes after them.", "structure": {"cell": {"a": 7.2, "b": 8.304, "c": 6.777}, "sites": [["Hg", "4a", 0.0834, 0.1245, 0], ["Cd", "4a", 0.0838, 0.6245, 0.0002], ["S", "4a", 0.0821, 0.6237, 0.6261], ["S", "4a", 0.0844, 0.1269, 0.6224]], "relaxed_in": "r²SCAN+rVV10", "starting_structure": "a calculated one from the Alexandria database"}, "values": {"formation_energy_with_its_atom_put_in_its_element_eV": 3.44, "element_as": "hcp Cd (space group P6_3/mmc)", "change_of_net_moment_muB": 0.0}, "ground_state": {"method": "r²SCAN+rVV10", "program": "dft", "energy_above_hull_meV_per_atom": 25, "magnetic_order": "none"}, "notes_on_the_results": {"notes": ["With no atom moved, it would take 4.37 eV in a run without spin, and perhaps far less with spin.", "Relaxing moves the nearest atoms: 4 S by 0.29 to 0.63 Å inwards. That counts only the distance from the site, and the whole move is up to 1.03 Å. The distances that shorten by 0.4 Å or more, to under 3.6 Å, are 1 S–S from 4.13 to 2.10 Å and 4 S–S from 4.14 to 3.58 Å. Further out, 2 Hg move by 0.6 Å.", "The crystal's gap in r²SCAN+rVV10 is 0.70 eV, and the vacancy leaves no level deep in it, and no free electrons or holes.", "A learned potential (PET-OMat) gave DFT its first guess. It also pushed the atoms around this vacancy to look for other minima, and the lowest that it reached in that way led DFT to the form that counts. Such a search can miss a still lower one. Four further starting structures for DFT had a new bond between two of the vacancy's anions. Those gave no clearly lower form. Also relaxed: the same site from a starting structure with bonded anions, 0.28 eV higher (its largest move is S's 1.26 Å and its shortest new contact is S–S at 2.11 Å); the same site from its first guess, 0.36 eV higher (its largest move is S's 0.26 Å); the same site from a starting structure with bonded anions, 0.46 eV higher (its largest move is S's 1.21 Å and its shortest new contact is S–S at 2.09 Å)."]}, "run_times": {"this_property": ["The learned potential PET-OMat, relaxations of a supercell with a vacancy (63 atoms, 1 defect position): 42 s on 16 vCPUs (AMD EPYC).", "r²SCAN+rVV10 relaxation in a fixed cell, 7 runs (2×2×2 k-mesh): from 50 s (63 atoms, 6 steps) to 2.8 min (63 atoms, 8 steps) on 16 vCPUs (Intel Xeon), summing to 13 min.", "r²SCAN+rVV10 single point, 15 runs: from 13 s (16 atoms, 108 k-points) to 2.8 min (63 atoms, 3×3×3 k-mesh) on 16 vCPUs (Intel Xeon), summing to 23 min.", "r²SCAN+rVV10 single point (16 atoms, 32 k-points): 25 s on 4 vCPUs (Intel Xeon).", "Together these used 9.8 vCPU-hours.", "Its runs, timed or not, include those on the perfect crystal, but not any shared ones behind its element's energy."]}}